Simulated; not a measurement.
{"formula": "Ba2SmSbO6", "space_group": "Fm-3m", "property": "Bader charges", "method": {"name": "r²SCAN, with Bader's analysis of the density", "program": "our DFT code", "known_error": "In our tests on ten compounds of lanthanides with 4f in the core, our DFT code's charge on the lanthanide was 0.03 to 0.08 e higher than VASP's, and no other element's differed by more."}, "notes": ["A Bader charge is not an oxidation state: in a salt it's usually smaller, and in an alloy it also counts how the atoms share the space.", "Our own script averages the atoms' charges, and gives any maximum of the density on a bond between two like atoms of a non-metal or metalloid to those atoms.", "The values leave out spin–orbit coupling.", "The remaining notes are on the crystal's structure and ground state.", "Sm is calculated as trivalent, with its 4f electrons held in the core, so their moment and levels are left out. Its PAW file is pslibrary's, regenerated with an added f projector that was set by agreement with VASP.", "Sm's empty 4f level may really lie below the conduction band, and narrow the gap.", "The gap in r²SCAN is usually too narrow, unless a real 4f level lies inside it.", "The ground state's values with spin–orbit coupling are our DFT code's without it, plus the changes that VASP finds in r²SCAN, since our DFT code can't add it with our PAW files that hold 4f electrons in the core."], "structure": {"cell": {"a": 8.537}, "sites": [["Ba", "8c", 0.25, 0.25, 0.25], ["Sm", "4a", 0, 0, 0], ["Sb", "4b", 0.5, 0.5, 0.5], ["O", "24e", 0.267, 0, 0]], "relaxed_in": "r²SCAN", "starting_structure": "a measured one from the Crystallography Open Database"}, "values": {"mean_charges_e": {"Ba": 1.59, "Sm": 2.17, "Sb": 3.05, "O": -1.4}, "mean_basin_volumes_Å3": {"Ba": 23.5, "Sm": 14.4, "Sb": 8.7, "O": 14.2}}, "ground_state": {"method": "r²SCAN", "program": "our DFT code", "energy_above_hull_meV_per_atom": 0, "magnetic_order_without_4f_moments": "none"}, "run_times": {"this_property": ["Our DFT code, r²SCAN single point with Bader charges (10 atoms, 6×6×6 k-mesh): 11 s on 4 vCPUs (AMD EPYC)."]}}